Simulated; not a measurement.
{"title": "On α-AlF₃(01-12) with one added AlF₃ unit, one Al atom takes 2 Me₂amd in exchange for the surface's halide", "sort": "ligand exchange", "process": "A model of a step in thermal atomic layer etching. Materials and reagents are varied systematically, so this pair needn't be a known or workable etch.", "surface": "α-AlF₃(01-12) with one added AlF₃ unit. The reacting atom is the added Al. It starts with 5 F as neighbours, of which 1 F is terminal.", "notation": "Each energy is that of its equation's right side less the left, so it's negative where energy is released. What isn't in square brackets is a gas. Me₂amd is N,N'-dimethylacetamidinate.", "series": [{"series": "On fluorides and fluorinated surfaces, a metal atom takes 2 Me₂amd in exchange for the surface's halide", "what_changes": "the surface", "here": "α-AlF₃(01-12) with one added AlF₃ unit"}, {"series": "On surfaces of AlF₃, a metal atom takes 2 Me₂amd in exchange for the surface's halide", "what_changes": "the face or the site", "here": "α-AlF₃(01-12) with one added AlF₃ unit"}, {"series": "On α-AlF₃(01-12) with one added AlF₃ unit, one Al atom takes 2 of an anionic ligand in exchange for the surface's halide", "what_changes": "the ligand", "here": "Me₂amd"}, {"series": "On α-AlF₃(01-12) with one added AlF₃ unit, one Al atom takes one Me₂amd after another", "what_changes": "their number", "here": 2}], "method": {"slab": "The slab was cut from the crystal, at r²SCAN+rVV10's lattice, as a stoichiometric and nonpolar one whose ending the learned potential PET-MAD chose. Both its sides were relaxed in r²SCAN+rVV10 before its lowest atoms were held. One formula unit was then put on top, in the lowest place that the potential found, as a model of a rough surface. For this record DFT relaxed all but the 56 held atoms of the slab's 196 (Al₄₉F₁₄₇), in a periodic cell of 13.87 by 13.87 Å at 88° (1.92 nm²) that is 32.5 Å high.", "dft": "Plane-wave PAW DFT in our DFT code, with a cutoff of 570 eV (around which the plane waves fade out), the Γ point alone, Gaussian smearing of 0.02 eV and a dipole correction. Each gas is one molecule in a box, at the same cutoff. Structures were converged on r²SCAN+rVV10's own forces, to 0.03 eV/Å unless a doubt says otherwise, by our optimiser, in which a learned potential only chooses the next point. Each energy is then a single point with a search for lower electronic states, magnetic ones included. The values in HSE06-D3(BJ), rev-vdW-DF2, RPBE and ωB97M-V are such single points on r²SCAN+rVV10's structures, and not those methods' own minima or saddles. RPBE has no dispersion term, so can put a state that dispersion binds, as it does a large adsorbed molecule, far too high.", "search": "Each changed surface was searched with the potential PET-MAD-S 1.6, learned from r²SCAN without spin, with D3(BJ) added, in 144 to 480 relaxations from random starts, short hot dynamics, ligands placed anew and hops of anions. Only forms in which every ligand is whole and bonded to the reacting atom, and no other metal atom has moved by over 1.6 Å, were counted. Those counts include a deeper search, from new starts and with more moves of anions, for the surface with 2 Me₂amd on its Al atom and 2 F fewer and the surface without its Al atom and 3 F. The vacancy was also searched without the limit on moves, which gained 0.1 eV at most. Molecules' shapes and spins were searched with the learned potential OrbMol-v2. DFT relaxed the lowest one or few of each, and its own lowest is given. A lower form may exist.", "crystal": "The bulk crystal is AlF₃ in the space group R-3c, relaxed in r²SCAN+rVV10, with a 5×5×5 mesh of k-points."}, "known_errors": ["This sort missed our check against the temperatures at which chlorosilanes and TiCl₄ begin to etch fluoride powders, which tests only an order. Over 17 cases, the energy of an atom's whole removal from one flat face in r²SCAN+rVV10 put 28 of 38 like pairs (74%) in the measured order, where the mark was 75% and chance gives 50%. Those cases rest on seven slabs, and no other ligand or sort of surface was tested.", "A search with twice the effort and another seed led DFT to a form of one of the changed surfaces over 0.1 eV lower in 11 of 46 repeated cases (by up to 1.33 eV). Those repeats were made without any deeper search. On halides, slabs with 1.5 to 2.1 times the atoms changed 12 cases' energies by 0.076 eV on average (2.1% of their mean size), and by at most 0.22. VASP, on the same structures and where it found the same total moments, changed 26 cases' energies by 0.035 eV on average (1.3% of their mean size), and by at most 0.18. A finer k-mesh changed 24 cases' energies by 0.007 eV on average (0.2% of their mean size), and by at most 0.08.", "With two or more ligands on the atom, one search alone can miss a far lower form. ", "Molecules and crystals passed our check of the changes between like cases, against measured or tabulated enthalpies, which include the vibrations that these energies lack. r²SCAN+rVV10's mean errors, with their shares of the enthalpies' mean size, were 0.17 eV (5%) for 19 sublimations of halides, 0.10 eV (9%) for 13 gaseous dimers and adducts, 0.31 eV (33%) for 9 gas reactions that each exchange two to four F for Cl (half of it from InF₃ alone) and 0.33 eV (35%) for 4 reactions that form gaseous acetylacetonates. In the first two groups its values mostly lie above the enthalpies. On r²SCAN+rVV10's structures the four shares were 4, 8, 50 and 52% in HSE06-D3(BJ); 11, 10, 39 and 46% in rev-vdW-DF2; 43, 42, 41 and 53% in RPBE; 4, 5, 35 and 24% in ωB97M-V.", "Energies are electronic ones, extrapolated to no smearing, with no zero-point, thermal or entropy terms and no spin–orbit coupling. They hold for this slab and coverage, and the slab's size wasn't varied for this case.", "These are differences between minima. No barrier was calculated, nor any decomposition of the ligands, and each gas is the one written molecule, though some would condense or form larger ones."], "values": [{"quantity": "energy to take up the last ligand from its acid", "definition": "[the surface with 1 Me₂amd on its Al atom and 1 F fewer] + H(Me₂amd) → [the surface with 2 Me₂amd on its Al atom and 2 F fewer] + HF", "eV": {"r²SCAN+rVV10": -0.16, "HSE06-D3(BJ)": -0.21, "rev-vdW-DF2": -0.12, "RPBE": 0.65, "ωB97M-V": -0.22}, "agreement": "The 4 methods with dispersion agree on the sign, and span 0.10 eV, or 62% of r²SCAN+rVV10's value. RPBE, without dispersion, has the opposite sign to r²SCAN+rVV10."}, {"quantity": "energy for the atom to leave with its ligands", "definition": "[the surface with 2 Me₂amd on its Al atom and 2 F fewer] → [the surface without its Al atom and 3 F] + AlF(Me₂amd)₂", "eV": {"r²SCAN+rVV10": 3.85, "HSE06-D3(BJ)": 3.49, "rev-vdW-DF2": 3.24, "RPBE": 0.98, "ωB97M-V": 3.82}, "agreement": "The 4 methods with dispersion agree on the sign, and span 0.61 eV, or 16% of r²SCAN+rVV10's value. RPBE, without dispersion, has the same sign as r²SCAN+rVV10."}, {"quantity": "energy for the atom to leave as its plain halide", "definition": "[the starting surface] → [the surface without its Al atom and 3 F] + AlF₃", "eV": {"r²SCAN+rVV10": 3.51, "HSE06-D3(BJ)": 3.19, "rev-vdW-DF2": 2.85, "RPBE": 1.82, "ωB97M-V": 3.32}, "agreement": "The 4 methods with dispersion agree on the sign, and span 0.66 eV, or 19% of r²SCAN+rVV10's value. RPBE, without dispersion, has the same sign as r²SCAN+rVV10."}, {"quantity": "energy of the whole removal from this site", "definition": "[the starting surface] + 2 H(Me₂amd) → [the surface without its Al atom and 3 F] + AlF(Me₂amd)₂ + 2 HF", "eV": {"r²SCAN+rVV10": 3.71, "HSE06-D3(BJ)": 3.26, "rev-vdW-DF2": 3.1, "RPBE": 2.35, "ωB97M-V": 3.53}, "agreement": "The 4 methods with dispersion agree on the sign, and span 0.61 eV, or 16% of r²SCAN+rVV10's value. RPBE, without dispersion, has the same sign as r²SCAN+rVV10."}, {"quantity": "energy of the whole removal from the bulk crystal", "definition": "[one Al atom's share of the bulk crystal] + 2 H(Me₂amd) → AlF(Me₂amd)₂ + 2 HF", "eV": {"r²SCAN+rVV10": 3.63, "HSE06-D3(BJ)": 3.2, "rev-vdW-DF2": 3.08, "RPBE": 2.34, "ωB97M-V": 3.47}, "agreement": "The 4 methods with dispersion agree on the sign, and span 0.55 eV, or 15% of r²SCAN+rVV10's value. RPBE, without dispersion, has the same sign as r²SCAN+rVV10."}], "notes": ["In the search for the surface with 1 Me₂amd on its Al atom and 1 F fewer, the learned potential met a form 0.69 eV below its own lowest, in which a ligand was no longer bonded to the reacting atom, and which DFT didn't calculate. That form was passed over, so the state may be metastable.", "In the search for the surface with 2 Me₂amd on its Al atom and 2 F fewer, the learned potential met a form 0.70 eV below its own lowest, in which a ligand was no longer bonded to the reacting atom, and which DFT didn't calculate. That form was passed over, so the state may be metastable."], "states": {"about": "All of these are r²SCAN+rVV10's, unless a key names another method. An atom's number is its place in the cell, and a bonded neighbour is any atom within about 1.3 times the sum of the covalent radii. A slab's gap and edges are those of the whole thin slab at its k-points, surface states and underside included, so they aren't the material's own. Where a molecule has no bound empty level, its LUMO is a state of its box. The dipole is the whole cell's, and is positive where its positive end is on top. Numbers differ from state to state. Positions are those of the reacting atom, its ligands and their bonded neighbours, or of the atoms around a vacancy, with the vacuum along +z.", "each": [{"state": "the starting surface", "formula": "Al₄₉F₁₄₇", "bonded_neighbours_Å": {"Al193": "F195 1.63, F181 1.83, F196 1.84, F194 1.84, F183 1.85"}, "bonds_that_tie_it_to_the_surface_Å": {"Al193": [1.83, 1.84, 1.84, 1.85]}, "bader_charges_e": {"Al193": 2.64}, "gap_eV": {"r²SCAN+rVV10": 6.67, "HSE06-D3(BJ)": 8.11}, "band_edges_from_the_vacuum_eV": {"r²SCAN+rVV10": {"highest_filled": -9.94, "lowest_empty": -3.27}, "HSE06-D3(BJ)": {"highest_filled": -11.13, "lowest_empty": -3.02}}, "dipole_e_Å": 0.18, "positions_Å": "F181 3.50 0.83 16.38; F183 1.04 3.36 16.57; Al193 2.30 2.06 16.99; F194 1.07 0.82 16.41; F195 2.34 2.02 18.61; F196 3.59 3.25 16.41"}, {"state": "the surface with 1 Me₂amd on its Al atom and 1 F fewer", "formula": "Al₄₉C₄H₉N₂F₁₄₆", "other_starts_relaxed_by_dft_lie_higher_by_eV": [0.01, 0.14, 0.23], "bonded_neighbours_Å": {"Al192": "F194 1.64, F193 1.74, F181 1.75, N200 1.85"}, "bonds_that_tie_it_to_the_surface_Å": {"Al192": [1.74, 1.75]}, "ligands'_bonds_to_metal_atoms_Å": ["Me₂amd: N196–Al45 1.93, N200–Al192 1.85"], "rise_from_its_starting_place_Å": 0.47, "bader_charges_e": {"Al192": 2.6, "N196": -1.42, "N200": -1.5, "sum over the ligands": -0.74}, "gap_eV": {"r²SCAN+rVV10": 4.43, "HSE06-D3(BJ)": 5.45}, "dipole_e_Å": 1.32}, {"state": "the surface with 2 Me₂amd on its Al atom and 2 F fewer", "formula": "Al₄₉C₈H₁₈N₄F₁₄₅", "other_starts_relaxed_by_dft_lie_higher_by_eV": [0.07, 0.11, 0.11], "bonded_neighbours_Å": {"Al192": "F193 1.77, F181 1.89, N210 1.88, N199 1.90, N214 1.95, C212 2.32"}, "bonds_that_tie_it_to_the_surface_Å": {"Al192": [1.77, 1.89]}, "ligands'_bonds_to_metal_atoms_Å": ["Me₂amd: N195–Al45 1.93, N199–Al192 1.90", "Me₂amd: N210–Al192 1.88, C212–Al192 2.32, N214–Al192 1.95"], "rise_from_its_starting_place_Å": 0.69, "bader_charges_e": {"Al192": 2.58, "N195": -1.41, "N199": -1.48, "N210": -1.48, "N214": -1.45, "sum over the ligands": -1.54}, "gap_eV": {"r²SCAN+rVV10": 3.85, "HSE06-D3(BJ)": 4.72}, "band_edges_from_the_vacuum_eV": {"r²SCAN+rVV10": {"highest_filled": -5.52, "lowest_empty": -1.68}, "HSE06-D3(BJ)": {"highest_filled": -6.12, "lowest_empty": -1.4}}, "dipole_e_Å": 1.97, "positions_Å": "Al45 0.58 3.80 15.01; F181 3.38 0.81 16.39; Al192 2.01 0.60 17.68; F193 0.93 0.22 16.33; N195 0.49 3.58 16.92; C196 -0.59 2.73 17.45; C197 1.66 3.53 17.61; C198 2.39 4.83 17.77; N199 2.11 2.43 18.20; C200 3.27 2.56 19.09; H201 -1.55 3.21 17.22; H202 -0.65 1.72 17.05; H203 -0.51 2.67 18.53; H204 2.06 5.54 17.02; H205 2.09 5.24 18.74; H206 3.47 4.73 17.74; H207 3.41 1.61 19.62; H208 3.11 3.33 19.84; H209 4.18 2.78 18.52; N210 2.87 -0.91 18.39; C211 4.02 -1.77 18.24; C212 1.73 -1.29 19.00; C213 1.48 -2.65 19.53; N214 0.85 -0.30 18.95; C215 -0.55 -0.50 19.25; H216 4.77 -1.27 17.63; H217 3.77 -2.72 17.76; H218 4.49 -2.00 19.20; H219 2.41 -3.13 19.85; H220 0.78 -2.62 20.36; H221 1.03 -3.25 18.73; H222 -1.05 0.46 19.31; H223 -0.70 -1.01 20.21; H224 -1.05 -1.09 18.47"}, {"state": "H(Me₂amd)", "formula": "C₄H₁₀N₂", "other_starts_relaxed_by_dft_lie_higher_by_eV": [0.05], "bonded_neighbours_Å": {"H1": "N2 1.00"}, "bader_charges_e": {"H1": 0.39, "N6": -1.24}}, {"state": "HF", "formula": "HF", "bonded_neighbours_Å": {"H1": "F2 0.92"}, "bader_charges_e": {"H1": 0.72, "F2": -0.72}}, {"state": "the surface without its Al atom and 3 F", "formula": "Al₄₈F₁₄₄", "bonded_neighbours_Å": {"F180": "Al35 1.66", "F192": "Al45 1.66", "Al45": "F192 1.66, F173 1.84, F169 1.84, F182 1.85, F174 1.86, F168 1.90", "Al34": "F150 1.73, F173 1.76, F149 1.76, F148 1.76, F152 1.76", "Al47": "F146 1.73, F65 1.75, F169 1.76, F145 1.76, F175 1.76", "F182": "Al16 1.76, Al45 1.85", "Al16": "F101 1.73, F102 1.75, F100 1.76, F182 1.76, F103 1.76"}, "gap_eV": {"r²SCAN+rVV10": 6.76, "HSE06-D3(BJ)": 8.2}, "dipole_e_Å": 0.0, "positions_Å": "Al16 -2.95 3.88 14.53; Al34 3.98 3.88 14.53; Al45 0.55 3.86 14.92; Al47 0.38 0.41 14.53; F180 3.59 0.81 16.50; F182 -1.21 4.09 14.41; F192 0.24 4.27 16.49"}, {"state": "AlF(Me₂amd)₂", "formula": "AlC₈H₁₈N₄F", "bonded_neighbours_Å": {"Al1": "F2 1.68, N18 1.92, N3 1.92, N22 2.00, N7 2.00, C20 2.38, C5 2.38"}, "bader_charges_e": {"Al1": 2.56, "F2": -0.9, "N3": -1.46, "N7": -1.42, "N18": -1.46, "N22": -1.43}, "homo_lumo_gap_eV": {"r²SCAN+rVV10": 4.32, "HSE06-D3(BJ)": 4.81}, "positions_Å": "Al1 9.68 10.57 9.75; F2 9.97 11.30 11.23; N3 10.69 9.03 9.24; C4 11.84 8.58 8.50; C5 9.81 8.19 9.80; C6 9.99 6.71 9.83; N7 8.81 8.86 10.33; C8 7.77 8.26 11.13; H9 12.36 9.45 8.11; H10 12.55 8.02 9.12; H11 11.58 7.95 7.64; H12 10.09 6.33 8.81; H13 9.16 6.20 10.31; H14 10.92 6.45 10.35; H15 8.17 7.69 11.98; H16 7.14 9.04 11.53; H17 7.13 7.58 10.54; N18 8.34 11.29 8.58; C19 6.96 11.18 8.19; C20 9.21 12.12 8.00; C21 8.82 13.08 6.93; N22 10.42 11.95 8.50; C23 11.54 12.78 8.16; H24 6.49 10.40 8.78; H25 6.85 10.90 7.13; H26 6.40 12.11 8.35; H27 9.67 13.67 6.58; H28 8.05 13.76 7.29; H29 8.40 12.54 6.07; H30 11.86 12.66 7.12; H31 11.36 13.84 8.34; H32 12.39 12.49 8.80"}, {"state": "AlF₃", "formula": "AlF₃", "bonded_neighbours_Å": {"Al1": "F4 1.63, F3 1.63, F2 1.63"}, "bader_charges_e": {"Al1": 2.6, "F4": -0.87}}]}, "run_times": ["r²SCAN+rVV10 relaxation in our DFT code, with the learned potential PET-MAD choosing the steps, 11 runs (192 to 224 atoms): 95 to 394 s each on 16 vCPUs (AMD EPYC, Intel Xeon).", "r²SCAN+rVV10 single point in our DFT code, with a search for lower electronic states, 11 runs (192 to 224 atoms): 101 to 567 s each on 16 vCPUs (AMD EPYC, Intel Xeon).", "search for low forms with the learned potential PET-MAD and D3(BJ), 7 runs (192 to 224 atoms): 3,416 to 7,269 s each on 16 vCPUs (AMD EPYC).", "search for low forms with the learned potential PET-MAD and D3(BJ) (196 atoms): 4,768 s on 32 vCPUs (AMD EPYC).", "rev-vdW-DF2 single point in our DFT code, with a search for lower electronic states, 5 runs (192 to 224 atoms): 75 to 196 s each on 16 vCPUs (AMD EPYC, Intel Xeon).", "RPBE single point in our DFT code, with a search for lower electronic states, 5 runs (192 to 224 atoms): 63 to 94 s each on 16 vCPUs (AMD EPYC, Intel Xeon).", "HSE06-D3(BJ) single point in our DFT code, with a search for lower electronic states (196 atoms): 17 s on one H200.", "ωB97M-V single point in our DFT code, with a search for lower electronic states (196 atoms): 52 s on one H200.", "HSE06-D3(BJ) single point in our DFT code, with a search for lower electronic states, 4 runs (192 to 224 atoms): 418 to 1,011 s each on 16 vCPUs (AMD EPYC, Intel Xeon).", "a run of our DFT code that needed more memory, 2 runs (210 to 224 atoms): 476 to 552 s each on 16 vCPUs (AMD EPYC).", "ωB97M-V single point in our DFT code, with a search for lower electronic states, 2 runs (210 to 224 atoms): 1,302 to 2,969 s each on 32 vCPUs (AMD EPYC 9755, Intel Xeon).", "search for a molecule's low forms with the learned potential OrbMol-v2, 4 runs (2 to 32 atoms): 16 to 201 s each on 8 vCPUs (AMD EPYC).", "r²SCAN+rVV10 relaxation of a molecule in our DFT code, with the learned potential OrbMol-v2 choosing the steps, 5 runs (2 to 32 atoms): 12 to 93 s each on 16 vCPUs (AMD EPYC).", "r²SCAN+rVV10 single point of a molecule in our DFT code, with a search for lower electronic states, 4 runs (2 to 16 atoms): 29 to 47 s each on 8 vCPUs (AMD EPYC).", "rev-vdW-DF2 single point of a molecule in our DFT code, with a search for lower electronic states, 3 runs (2 to 16 atoms): 18 to 47 s each on 8 vCPUs (AMD EPYC).", "RPBE single point of a molecule in our DFT code, with a search for lower electronic states, 3 runs (2 to 16 atoms): 9 to 29 s each on 8 vCPUs (AMD EPYC).", "HSE06-D3(BJ) single point of a molecule in our DFT code, with a search for lower electronic states, 2 runs (16 to 32 atoms): 27 to 95 s each on 16 vCPUs (AMD EPYC, Intel Xeon).", "ωB97M-V single point of a molecule in our DFT code, with a search for lower electronic states, 2 runs (16 to 32 atoms): 129 to 663 s each on 16 vCPUs (AMD EPYC, Intel Xeon).", "HSE06-D3(BJ) single point of a molecule in our DFT code, with a search for lower electronic states, 2 runs (2 to 4 atoms): 19 to 20 s each on 8 vCPUs (AMD EPYC).", "ωB97M-V single point of a molecule in our DFT code, with a search for lower electronic states, 2 runs (2 to 4 atoms): 63 to 66 s each on 8 vCPUs (AMD EPYC).", "ωB97M-V single point in our DFT code, with a search for lower electronic states, 2 runs (192 atoms): 1,727 to 2,219 s each on 16 vCPUs (AMD EPYC).", "r²SCAN+rVV10 single point of a molecule in our DFT code, with a search for lower electronic states (32 atoms): 78 s on 16 vCPUs (Intel Xeon).", "rev-vdW-DF2 single point of a molecule in our DFT code, with a search for lower electronic states (32 atoms): 58 s on 16 vCPUs (Intel Xeon).", "RPBE single point of a molecule in our DFT code, with a search for lower electronic states (32 atoms): 30 s on 16 vCPUs (Intel Xeon).", "r²SCAN+rVV10 single point of the bulk crystal in our DFT code, with a search for lower electronic states (8 atoms): 4 s on 16 vCPUs (AMD EPYC).", "rev-vdW-DF2 single point of the bulk crystal in our DFT code, with a search for lower electronic states (8 atoms): 4 s on 16 vCPUs (AMD EPYC).", "RPBE single point of the bulk crystal in our DFT code, with a search for lower electronic states (8 atoms): 3 s on 16 vCPUs (AMD EPYC).", "HSE06-D3(BJ) single point of the bulk crystal in our DFT code, with a search for lower electronic states (8 atoms): 42 s on 16 vCPUs (AMD EPYC).", "ωB97M-V single point of the bulk crystal in our DFT code, with a search for lower electronic states (8 atoms): 23 s on one H200."]}